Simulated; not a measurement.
{"formula": "LiEuP4O12", "space_group": "C2/c", "property": "electric field gradients and quadrupole couplings", "method": {"name": "r²SCAN", "program": "dft", "known_error": "In our tests on 74 crystals, none a known magnet or with a U, 83 quadrupole couplings lay typically 10% from the measured ones, but small ones can be far off, and in four salts with nearly degenerate d orbitals Fe's Mössbauer splittings were mostly 1.6 to 3 times too large."}, "notes": ["The gradients are for atoms at rest. Vzz is the tensor's principal value of largest size. A coupling is the size of eQVzz/h, for the isotope's tabulated quadrupole moment Q (Stone, IAEA, INDC(NDS)-0833, 2021). A site's number counts its element's sites in the structure's order.", "Spin–orbit coupling is left out, which can move the gradients at and beside Eu. In our tests it moved some heavy elements' by next to nothing, and Bi's in Bi₂Se₃ by over half.", "The gradients are those of the magnetic state, whose order, uneven filling of the orbitals or slight distortion can give a site a gradient or an asymmetry that the structure's symmetry forbids. Where it makes a site's atoms differ, the largest is given. An NQR line leaves out the hyperfine field of that order, which would split it.", "The remaining notes are on the crystal's structure and ground state.", "r²SCAN puts Eu's filled 4f levels too high, which narrows the gap of a compound of divalent Eu or closes it, and its volume can be 5% too small. It also binds trivalent Eu too weakly, by about 0.6 eV for each Eu atom beyond its usual error, in our test against measurement.", "Beside the open 4f shell of trivalent Ce, Eu or Yb, the gap in r²SCAN usually opens at the 4f levels, and was 4 to 8 times too narrow in our tests on five oxides.", "r²SCAN can choose the wrong magnetic order, or give one to a crystal that really has none."], "caution": "Some of these results are doubtful; see the notes after them.", "structure": {"cell": {"a": 16.35, "b": 7.051, "c": 9.704, "beta": 126.11}, "sites": [["Li", "4e", 0, 0.2027, 0.25], ["Eu", "4e", 0, 0.6989, 0.25], ["P", "8f", 0.1376, 0.0586, 0.1614], ["P", "8f", 0.1478, 0.3414, 0.5958], ["O", "8f", 0.0646, 0.0067, 0.2009], ["O", "8f", 0.0732, 0.4046, 0.4159], ["O", "8f", 0.1138, 0.2226, 0.047], ["O", "8f", 0.1284, 0.3812, 0.7249], ["O", "8f", 0.1591, 0.1173, 0.5842], ["O", "8f", 0.2439, 0.0862, 0.3432]], "relaxed_in": "r²SCAN", "starting_structure": "a calculated one from the Materials Project"}, "values": {"sites": {"Li": {"Vzz_1e21_V_per_m2": -0.143, "asymmetry": 0.34, "Vzz_axis": "along b", "isotope": "7Li", "quadrupole_coupling_size_MHz": 0.138, "highest_NQR_line_MHz": 0.07}, "Eu": {"Vzz_1e21_V_per_m2": null}, "P1": {"Vzz_1e21_V_per_m2": -6.98, "asymmetry": 0.63}, "P2": {"Vzz_1e21_V_per_m2": -7.06, "asymmetry": 0.61}, "O1": {"Vzz_1e21_V_per_m2": 8.67, "asymmetry": 0.26, "isotope": "17O", "quadrupole_coupling_size_MHz": 5.37, "highest_NQR_line_MHz": 1.59}, "O2": {"Vzz_1e21_V_per_m2": 8.6, "asymmetry": 0.15, "isotope": "17O", "quadrupole_coupling_size_MHz": 5.32, "highest_NQR_line_MHz": 1.59}, "O3": {"Vzz_1e21_V_per_m2": 8.55, "asymmetry": 0.06, "isotope": "17O", "quadrupole_coupling_size_MHz": 5.29, "highest_NQR_line_MHz": 1.59}, "O4": {"Vzz_1e21_V_per_m2": 8.06, "asymmetry": 0.32, "isotope": "17O", "quadrupole_coupling_size_MHz": 4.99, "highest_NQR_line_MHz": 1.47}, "O5": {"Vzz_1e21_V_per_m2": 13.3, "asymmetry": 0.35, "isotope": "17O", "quadrupole_coupling_size_MHz": 8.23, "highest_NQR_line_MHz": 2.41}, "O6": {"Vzz_1e21_V_per_m2": 13.7, "asymmetry": 0.33, "isotope": "17O", "quadrupole_coupling_size_MHz": 8.46, "highest_NQR_line_MHz": 2.49}}}, "ground_state": {"method": "r²SCAN", "program": "dft", "energy_above_hull_meV_per_atom": 0, "magnetic_order": "ferromagnetic", "kind_of_order_is_decided_in_this_method": false}, "notes_on_the_results": {"notes": ["In 10²¹ V/m², Vzz comes out as +3.01 (asymmetry 0.93) at Eu. That isn't given as a value, since the f shell isn't half full, and this calculation can't be relied on for which of its orbitals are filled.", "Where the asymmetry is near 1, Vzz's sign and axis say little.", "The remaining notes are on the crystal's structure and ground state.", "Its Eu has a moment of about 6 μB, which marks it as trivalent, or nearly so. The real trivalent ion has no moment in its ground state, since its orbital moment, which is left out here, cancels its spin. r²SCAN also puts its one empty majority-spin 4f level at or just above the Fermi level, which closes any real gap or makes it far too narrow.", "The magnetic order is undecided, since the lowest states are too close to rank with confidence."]}, "run_times": {"this_property": ["r²SCAN single point with electric field gradients (36 atoms, 96 k-points, spin-polarised): 64 s on 16 vCPUs (AMD EPYC)."]}}